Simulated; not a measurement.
{"material": "MoTe₂ on PtO₂", "family": "stacked monolayers of unlike semiconductors", "design": {"first": "PtO2", "second": "MoTe2"}, "what": "The band offsets of one monolayer on another. The barrier for an electron is the second sheet's conduction edge less the first's, and for a hole the first's valence edge less the second's. Where a sheet's two faces are of different elements, the one named last faces the other sheet. A polar sheet's free structure may be given either way up. No sheet's stability was tested. Structures are Cartesian, in Å.", "method": "The programs are VASP 6.6.1 (our patched build r9) and our DFT code, both without spin polarisation. Each free sheet is relaxed in r²SCAN+rVV10 in VASP, within its structure type, after a rough relaxation in PBEsol. Its band edges against the vacuum are from HSE06 in VASP, plus a shift by spin–orbit coupling. Its r²SCAN edges, which are given for comparison, are also VASP's, without the coupling. The free sheet of PtO₂ has VASP's harder PAW datasets O_h and Pt_sv_GW, in our patched build r10, with cutoffs of 1,100 eV for its relaxation and 800 eV for its bands. For PtO₂, the spin–orbit shift is from r²SCAN in VASP. For MoTe₂, the spin–orbit shift is from r²SCAN in VASP. A slightly strained common cell gives the spacing, the binding and the dipole that joining makes, which is added to the offsets. The cell is fitted to PtO₂ as relaxed with VASP's standard PAW datasets O and Pt, which VASP also uses for the stack. The stack is relaxed in r²SCAN+rVV10 in VASP, with no dipole correction, and then in our DFT code, with a dipole correction, to forces of 0.03 eV/Å. Its binding and dipole are from single points in r²SCAN+rVV10 in our DFT code, with a dipole correction and without spin–orbit coupling. The common cell stands for a twisted or incommensurate stack, on which the spacing and binding depend. The sheets' mixing of states and screening of each other are left out, as are excitons, and an alloy is one ordered cell. The check against measurements used only VASP, with spin–orbit shifts from r²SCAN, so the steps in our DFT code and the harder datasets are untested against measurement.", "check_against_measurements": {"summary": "No barrier for electrons was scored against a measurement in this family. Five between dichalcogenides of Mo, W or Pt were missed by 0.07 eV on average (Baranowski 2017, Li 2021, Catanzaro 2023, Zhao 2024, Zhang 2025). The one that was found for another sheet, from MoS₂ into BN, is converted from two measurements for holes that disagree (Xing 2020, Huberich 2026), and the calculation is 1.3 eV under their mean. The barrier for holes failed its check, mostly through doubtful measurements that it missed by up to 2.8 eV, as from WSe₂ into SnS₂ (Zribi 2019). It was 0.4 to 0.5 eV too small into BN from three dichalcogenides (Ulstrup 2019, Sushko 2020, Magorrian 2022), and 0.4 too large from MoSe₂ into PbI₂ (Xiao 2020). From WS₂ into GaS it is 0.97 eV, against 0.58 for stoichiometric GaS and 0.92 for a sulphur-poor film (Lu 2021). The least change below is a guess from those misses. No binding energy was checked.", "properties": {"barrier for electrons": {"bar": "unchecked", "least_change_taken_as_resolved": "0.6 eV"}}, "failed": {"barrier for holes": "an error in a change of 1.12 eV, against a bar of 0.35 and 1.07 for predicting no change, mostly through three doubtful measurements among nine"}}, "first": {"name": "PtO2", "formula": "PtO2", "structure_type": "octahedra, like CdI₂", "edges_against_the_facing_vacuum_eV": {"r2SCAN": {"valence": -7.298, "conduction": -5.162}, "HSE06": {"valence": -8.283, "conduction": -4.818}, "HSE06_with_spin_orbit_shift": {"valence": -8.257, "conduction": -4.794}}, "edges_in_this_cell's_zone": ["0.32 Å⁻¹ from Γ", "0.78 Å⁻¹ from Γ"], "gap_eV": 3.463, "least_direct_gap_eV": 3.886, "vacuum_rise_from_far_to_facing_side_eV": -0.0, "before_relaxing": {"symbols": ["O", "Pt", "O"], "cell": [[2.8886, 0.0, 0.0], [-1.4443, 2.501601, 0.0], [0.0, 0.0, 16.279529]], "positions": [[-0.0, 1.667734, 7.0], [0.0, 0.0, 8.139765], [1.4443, 0.833867, 9.279529]]}, "relaxed": {"symbols": ["O", "Pt", "O"], "cell": [[3.106927, 0.0, 0.0], [-1.553464, 2.690678, 0.0], [0.0, 0.0, 15.89357]], "positions": [[-0.0, 1.793785, 7.0], [-0.0, 0.0, 7.946785], [1.553464, 0.896893, 8.89357]]}}, "second": {"name": "MoTe2", "formula": "MoTe2", "structure_type": "trigonal prisms, like MoS₂", "edges_against_the_facing_vacuum_eV": {"r2SCAN": {"valence": -5.036, "conduction": -3.867}, "HSE06": {"valence": -5.216, "conduction": -3.713}, "HSE06_with_spin_orbit_shift": {"valence": -5.084, "conduction": -3.716}}, "edges_in_this_cell's_zone": ["K", "K"], "gap_eV": 1.367, "least_direct_gap_eV": 1.367, "vacuum_rise_from_far_to_facing_side_eV": 0.0, "before_relaxing": {"symbols": ["Te", "Mo", "Te"], "cell": [[3.5894, 0.0, 0.0], [-1.7947, 3.108512, 0.0], [0.0, 0.0, 17.58497]], "positions": [[0.0, 2.072341, 7.0], [0.0, 0.0, 8.792485], [0.0, 2.072341, 10.58497]]}, "relaxed": {"symbols": ["Te", "Mo", "Te"], "cell": [[3.542262, 0.0, 0.0], [-1.771131, 3.067689, 0.0], [0.0, 0.0, 17.591053]], "positions": [[-0.0, 2.045126, 7.0], [-0.0, 0.0, 8.795526], [-0.0, 2.045126, 10.591053]]}}, "alignment": null, "barriers_from_first_into_second_eV": null, "stack": {"principal_strains": [[-0.0046, -0.0046], [0.0081, 0.0081]], "spacing_A": 3.157, "rigid_binding_meV_per_A2": 18.29, "rise_of_second_sheet_by_the_dipole_eV": null, "before_relaxing": {"symbols": ["O", "Pt", "O", "O", "Pt", "O", "O", "Pt", "O", "O", "Pt", "O", "Te", "Mo", "Te", "Te", "Mo", "Te", "Te", "Mo", "Te"], "cell": [[6.185089, 0.0, 0.0], [-3.092544, 5.356444, 0.0], [0.0, 0.0, 22.628404]], "positions": [[0.0, 1.785481, 7.0], [0.0, 0.0, 7.948176], [1.546272, 0.892741, 8.896351], [-1.546272, 4.463703, 7.0], [-1.546272, 2.678222, 7.948176], [0.0, 3.570963, 8.896351], [3.092545, 1.785481, 7.0], [3.092545, 0.0, 7.948176], [4.638817, 0.892741, 8.896351], [1.546272, 4.463703, 7.0], [1.546272, 2.678222, 7.948176], [3.092545, 3.570963, 8.896351], [2.371696, 0.17, 15.628404], [3.402545, 1.955481, 13.832878], [2.371696, 0.17, 12.037351], [-0.720848, 1.955481, 15.628404], [0.31, 3.740963, 13.832878], [-0.720848, 1.955481, 12.037351], [2.371696, 3.740963, 15.628404], [0.31, 0.17, 13.832878], [2.371696, 3.740963, 12.037351]]}, "relaxed": {"symbols": ["O", "Pt", "O", "O", "Pt", "O", "O", "Pt", "O", "O", "Pt", "O", "Te", "Mo", "Te", "Te", "Mo", "Te", "Te", "Mo", "Te"], "cell": [[6.185089, 0.0, 0.0], [-3.092544, 5.356444, 0.0], [0.0, 0.0, 22.619207]], "positions": [[0.1323, 1.829676, 6.998706], [0.129538, 0.045228, 7.954276], [1.673496, 0.94294, 8.909068], [-1.418519, 4.50724, 6.998721], [-1.4157, 2.723013, 7.954628], [0.129631, 3.616498, 8.91326], [3.222196, 1.83089, 6.999462], [3.221394, 0.04476, 7.954718], [4.765497, 0.933854, 8.910136], [1.675152, 4.511716, 6.998787], [1.67577, 2.724523, 7.954437], [3.227575, 3.615281, 8.909489], [2.196807, 0.11395, 15.63353], [3.230605, 1.895778, 13.84585], [2.204703, 0.098457, 12.069286], [-0.896434, 1.890986, 15.634973], [0.137054, 3.679281, 13.86094], [-0.887134, 1.904928, 12.066465], [2.203613, 3.680387, 15.634187], [0.136301, 0.110235, 13.846886], [2.18651, 3.681931, 12.067899]]}}, "notes_on_the_results": {"why_null": "Values of alignment, barriers_from_first_into_second_eV and rise_of_second_sheet_by_the_dipole_eV that aren't known to be sound are left out."}, "run_times": ["relaxation in r²SCAN+rVV10, in our DFT code (21 atoms): 131 s on 8 vCPUs (AMD EPYC).", "single point in r²SCAN+rVV10, in our DFT code, 3 runs (9 to 21 atoms): 27 to 49 s each on 8 vCPUs (AMD EPYC, Intel Xeon)."]}